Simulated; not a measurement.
{"formula": "HfFeGe2", "space_group": "Pbam", "property": "Bader charges", "method": {"name": "r²SCAN, with Bader's analysis of the density", "program": "our DFT code", "known_error": "In our tests on over 100 crystals, our DFT code's and VASP's mean charges of an element differed by 0.01 e in the median, and by about 0.3 e at most, in perchlorates, where our DFT code's match a calculation with all the electrons."}, "notes": ["Sites are numbered by element in the order of the structure's list, and are given only where an element's atoms differ by 0.05 e or more.", "A Bader charge is not an oxidation state: in a salt it's usually smaller, and in an alloy it also counts how the atoms share the space.", "Our own script averages the atoms' charges, and gives any maximum of the density on a bond between two like atoms of a non-metal or metalloid to those atoms.", "Electrons between the atoms, as in an electride, count as an atom's unless the density has a maximum there.", "The values leave out spin–orbit coupling.", "The remaining notes are on the crystal's structure and ground state.", "r²SCAN puts the magnetic metals Cr, Fe and Co too low in energy beside many of their compounds, so one that has been made can seem unstable, most of all where that element is among its competing phases.", "r²SCAN can give a metal moments that are too large, or that the real one lacks, and can choose the wrong order."], "structure": {"cell": {"a": 9.261, "b": 10.084, "c": 7.98}, "sites": [["Hf", "4g", 0.1684, 0.1821, 0], ["Hf", "8i", 0.1717, 0.4525, 0.2468], ["Fe", "4e", 0, 0, 0.2453], ["Fe", "8i", 0.0817, 0.7543, 0.2474], ["Ge", "4g", 0.0394, 0.6185, 0], ["Ge", "4g", 0.1319, 0.9009, 0], ["Ge", "4h", 0.0396, 0.6213, 0.5], ["Ge", "4h", 0.1256, 0.9041, 0.5], ["Ge", "8i", 0.1708, 0.1825, 0.3435]], "relaxed_in": "r²SCAN", "starting_structure": "a calculated one from the Materials Project"}, "values": {"mean_charges_e": {"Hf": 1.49, "Fe": 0.07, "Ge": -0.78}, "charges_of_unlike_sites_e": {"Fe1": 0.11, "Fe2": 0.05, "Ge1": -1.17, "Ge2": -1.1, "Ge3": -0.66, "Ge4": -0.43, "Ge5": -0.66}, "mean_basin_volumes_Å3": {"Hf": 14.0, "Fe": 12.0, "Ge": 18.0}}, "ground_state": {"method": "r²SCAN", "program": "our DFT code", "energy_above_hull_meV_per_atom": 17, "magnetic_order": "antiferromagnetic"}, "run_times": {"this_property": ["Our DFT code, r²SCAN single point with Bader charges (48 atoms, 120 k-points, spin-polarised): 20 min on 16 vCPUs (Intel Xeon)."]}}